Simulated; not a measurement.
{"material": "LaS on GaSb(001)", "family": "metallic compounds on III–V and II–VI semiconductors", "design": {"semiconductor": "GaSb", "face": "(001)", "contact": "LaS"}, "name": "LaS on GaSb(001)", "semiconductor": "GaSb", "semiconductor_face": "(001)", "contact": "LaS", "contact_structure": "relaxed from COD 1539531", "contact_space_group": "Fm-3m", "spin": "none, so any magnetic order is left out", "terminating_element": null, "segregated_element": null, "method": "Periodic cells of alternating semiconductor and contact, each with two interfaces and its own orientation of the contact, which takes the strain. The learned potential PET-MAD chose each cell's endings and arrangement. Our DFT code then relaxed all but the semiconductor's middle in r²SCAN (PAW, 480 eV). A barrier joins r²SCAN's Fermi level to the bulk's HSE06 band edges through the electrostatic potential in that middle, with spin–orbit coupling in the valence edge. It and the interface energy are means of the cell's two interfaces. The interface energy is against the bulk semiconductor and the strained contact, whose strain energy is the learned potential's, at the chemical potentials given, which are in the middle of any range that is left free, and against the pure element for any added atoms. That with no reservoir has each cell at the potentials that favour it least, of those that the two crystals allow. A relaxation has settled once its forces are under 0.12 eV/Å and the next step promises under 0.03 eV, or once they are under 0.35 eV/Å and two steps have gained under 0.03 eV.", "check_against_measurements": {"summary": "This method failed its comparison with measurements on such contacts. Against 47 published barriers of cleanly laid contacts on III–V crystals, nearly all pure metals and two on an antimony-covered face, it was 0.30 eV off (root mean square), and 0.19 eV too low on average. The difference between two contacts on one crystal was 0.22 eV off, which is worse than the 0.17 eV of predicting none, though the difference between two semiconductors under one metal did beat that. These compounds, the ordered alloys and interface energies are unchecked. So these values are this method's, and aren't known to be a real contact's.", "properties": {}}, "notes": ["every interface is clean and at 0 K; the search lets the outer 3 to 4 Å of each crystal mix, which for a reactive metal can take up most or all of the contact, as that may be only 11 Å thick", "the search is short and can miss the lowest arrangement, and the barriers have no image lowering or band bending", "the k-mesh is shifted to leave out the zone's centre, so states at a band's very edge aren't sampled; a negative barrier means that the Fermi level lies in the band, and its size is rough", "VASP supplied the band edges' small steps from the k-mesh to the true extrema, and the spin–orbit shift"], "caution": "Some of these results are doubtful; see the notes after them.", "electron_barrier_eV": 0.19, "hole_barrier_eV": 0.34, "hse06_band_gap_eV": 0.54, "interface_energy_J_per_m2": 0.25, "interface_energy_with_no_reservoir_J_per_m2": 0.59, "values_are": "means over the cells", "cells_without_a_result": 0, "barrier_standard_error_eV": 0.26, "barrier_standard_error_is": "from these cells' scatter", "chemical_potentials_against_the_elements_eV": {"Ga": -0.23, "Sb": -0.23, "La": -2.44, "S": -2.44}, "cells": [{"contact_face": "(100)", "contact_strains_percent": [4.1, 4.1], "area_angstrom2": 37.6, "formula": "Ga16La10S10Sb18", "electron_barrier_eV": 0.7, "hole_barrier_eV": -0.16, "interface_energy_J_per_m2": 0.35, "k_mesh": [4, 4, 1], "largest_force_eV_per_angstrom": 0.052, "relaxation_settled": true, "thickest_mixed_layer_angstrom": 0.0, "contact_atoms": 20, "contact_atoms_over_3.6_angstrom_from_the_semiconductors": 16, "structure_from_the_learned_potential": {"lattice_angstrom": [[4.336, 4.336, 0.0], [-4.336, 4.336, 0.0], [2.159, 2.145, 41.835]], "species": ["La", "La", "S", "S", "S", "S", "La", "La", "Sb", "Sb", "Ga", "Ga", "Sb", "Sb", "Ga", "Ga", "Sb", "Sb", "Ga", "Ga", "Sb", "Sb", "Ga", "Ga", "Sb", "Sb", "Ga", "Ga", "Sb", "Sb", "Ga", "Ga", "Sb", "Sb", "Ga", "Ga", "Sb", "Sb", "Ga", "Ga", "Sb", "Sb", "La", "La", "S", "S", "S", "S", "La", "La", "La", "La", "S", "S"], "cartesian_positions_angstrom": [[-2.156, 6.515, -18.817], [-2.156, 2.179, -18.816], [-4.327, 4.345, -18.691], [0.009, 4.344, -18.691], [-2.16, 6.506, -16.006], [-2.162, 2.166, -16.006], [0.014, 4.344, -15.524], [-4.324, 4.343, -15.524], [0.006, 2.184, -13.047], [0.006, 6.52, -13.046], [-2.162, 6.511, -11.532], [-2.161, 2.175, -11.532], [-2.164, 4.343, -9.972], [2.171, 4.343, -9.972], [0.003, 8.676, -8.452], [0.003, 4.34, -8.451], [0.0, 2.171, -6.898], [0.001, 6.508, -6.898], [-2.168, 2.168, -5.366], [2.168, 2.168, -5.366], [-2.168, 4.336, -3.833], [2.168, 4.336, -3.833], [0.0, 0.0, -2.3], [0.0, 4.336, -2.3], [0.0, 2.168, -0.766], [0.0, 6.504, -0.766], [-2.168, 2.168, 0.766], [2.168, 2.168, 0.766], [-2.168, 4.336, 2.3], [2.168, 4.336, 2.3], [0.0, 0.0, 3.833], [0.0, 4.336, 3.833], [0.0, 2.168, 5.366], [0.0, 6.504, 5.366], [-2.168, 2.165, 6.922], [2.168, 2.165, 6.922], [-2.172, 4.332, 8.442], [2.166, 4.332, 8.442], [-0.003, 4.328, 10.0], [-0.003, 8.664, 10.001], [-0.005, 2.158, 11.511], [-0.005, 6.494, 11.513], [-2.176, 6.495, 13.993], [-2.172, 2.161, 13.993], [-0.01, 4.321, 14.467], [-4.34, 4.325, 14.467], [2.165, 6.493, 17.155], [-2.171, 6.494, 17.155], [0.001, 4.329, 17.28], [-4.336, 4.328, 17.281], [2.17, 6.493, 20.146], [-2.167, 6.493, 20.146], [-0.0, 8.66, 20.151], [-0.0, 4.324, 20.151]]}, "structure_relaxed_in_r2scan": {"lattice_angstrom": [[4.336, 4.336, 0.0], [-4.336, 4.336, 0.0], [2.161, 2.149, 41.769]], "species": ["La", "La", "S", "S", "S", "S", "La", "La", "Sb", "Sb", "Ga", "Ga", "Sb", "Sb", "Ga", "Ga", "Sb", "Sb", "Ga", "Ga", "Sb", "Sb", "Ga", "Ga", "Sb", "Sb", "Ga", "Ga", "Sb", "Sb", "Ga", "Ga", "Sb", "Sb", "Ga", "Ga", "Sb", "Sb", "Ga", "Ga", "Sb", "Sb", "La", "La", "S", "S", "S", "S", "La", "La", "La", "La", "S", "S"], "cartesian_positions_angstrom": [[-2.161, 6.51, -18.812], [-2.162, 2.174, -18.813], [-4.329, 4.343, -18.628], [0.007, 4.343, -18.628], [-2.161, 6.511, -15.947], [-2.162, 2.175, -15.947], [0.007, 4.342, -15.559], [-4.329, 4.342, -15.559], [0.005, 2.175, -13.025], [0.005, 6.511, -13.024], [-2.163, 6.508, -11.538], [-2.163, 2.172, -11.539], [-2.164, 4.34, -9.953], [2.171, 4.34, -9.954], [0.003, 8.675, -8.439], [0.003, 4.339, -8.438], [0.0, 2.17, -6.894], [0.001, 6.506, -6.894], [-2.168, 2.168, -5.366], [2.168, 2.168, -5.366], [-2.168, 4.336, -3.833], [2.168, 4.336, -3.833], [0.0, 0.0, -2.3], [0.0, 4.336, -2.3], [0.0, 2.168, -0.766], [0.0, 6.504, -0.766], [-2.168, 2.168, 0.766], [2.168, 2.168, 0.766], [-2.168, 4.336, 2.3], [2.168, 4.336, 2.3], [0.0, 0.0, 3.833], [0.0, 4.336, 3.833], [0.0, 2.168, 5.366], [0.0, 6.504, 5.366], [-2.168, 2.165, 6.912], [2.168, 2.165, 6.912], [-2.17, 4.332, 8.429], [2.166, 4.332, 8.429], [-0.002, 4.328, 10.014], [-0.002, 8.664, 10.015], [-0.003, 2.16, 11.501], [-0.003, 6.496, 11.501], [-2.172, 6.494, 14.039], [-2.172, 2.158, 14.039], [-0.004, 4.326, 14.429], [-4.34, 4.327, 14.429], [2.166, 6.495, 17.11], [-2.17, 6.495, 17.11], [-0.002, 4.326, 17.295], [-4.338, 4.326, 17.295], [2.168, 6.493, 20.126], [-2.169, 6.493, 20.126], [0.0, 8.662, 20.127], [0.001, 4.326, 20.127]]}}, {"contact_face": "(100)", "contact_strains_percent": [-6.9, -6.9], "area_angstrom2": 75.2, "formula": "Ga32La23S25Sb36", "electron_barrier_eV": -0.17, "hole_barrier_eV": 0.71, "interface_energy_J_per_m2": -0.42, "k_mesh": [4, 4, 1], "largest_force_eV_per_angstrom": 0.061, "relaxation_settled": true, "thickest_mixed_layer_angstrom": 0.0, "contact_atoms": 48, "contact_atoms_over_3.6_angstrom_from_the_semiconductors": 40, "structure_from_the_learned_potential": {"lattice_angstrom": [[8.672, 0.0, 0.0], [0.0, 8.672, 0.0], [1.166, -2.76, 43.492]], "species": ["S", "S", "S", "S", "S", "La", "La", "La", "La", "La", "S", "S", "S", "S", "S", "La", "La", "La", "La", "Sb", "Sb", "Sb", "Sb", "Ga", "Ga", "Ga", "Ga", "Sb", "Sb", "Sb", "Sb", "Ga", "Ga", "Ga", "Ga", "Sb", "Sb", "Sb", "Sb", "Ga", "Ga", "Ga", "Ga", "Sb", "Sb", "Sb", "Sb", "Ga", "Ga", "Ga", "Ga", "Sb", "Sb", "Sb", "Sb", "Ga", "Ga", "Ga", "Ga", "Sb", "Sb", "Sb", "Sb", "Ga", "Ga", "Ga", "Ga", "Sb", "Sb", "Sb", "Sb", "Ga", "Ga", "Ga", "Ga", "Sb", "Sb", "Sb", "Sb", "Ga", "Ga", "Ga", "Ga", "Sb", "Sb", "Sb", "Sb", "La", "La", "La", "La", "S", "S", "S", "S", "S", "La", "La", "La", "La", "La", "S", "S", "S", "S", "S", "La", "La", "La", "La", "La", "S", "S", "S", "S", "S"], "cartesian_positions_angstrom": [[3.851, 1.647, -19.626], [0.347, 8.015, -19.902], [2.056, 4.778, -19.545], [7.167, 3.228, -18.968], [5.639, 6.262, -19.659], [6.427, 9.057, -18.981], [1.096, 2.053, -18.926], [3.093, 7.466, -18.993], [8.447, 5.857, -17.933], [4.414, 4.016, -17.846], [4.628, 8.833, -16.795], [8.404, 0.036, -16.822], [2.185, 2.716, -16.436], [2.341, 6.165, -16.501], [6.315, 5.426, -16.156], [2.192, 8.736, -15.094], [6.481, -0.218, -14.741], [2.168, 4.393, -14.16], [6.514, 4.358, -13.64], [4.268, 6.653, -13.088], [0.068, 6.656, -13.113], [0.009, 2.016, -13.254], [4.339, 2.025, -13.248], [2.17, 6.612, -11.437], [2.168, 2.042, -11.587], [6.502, 6.657, -11.467], [6.518, 2.009, -11.524], [2.173, 4.303, -10.096], [6.509, 4.325, -10.08], [2.164, 8.706, -9.89], [6.504, 8.689, -9.847], [4.329, 4.329, -8.52], [0.016, 4.329, -8.519], [4.313, 8.681, -8.362], [0.019, 8.684, -8.358], [4.335, 6.472, -6.917], [4.338, 2.203, -6.903], [0.003, 6.472, -6.917], [-0.002, 2.206, -6.901], [6.504, 2.168, -5.366], [6.504, 6.504, -5.366], [2.168, 2.168, -5.366], [2.168, 6.504, -5.366], [6.504, 4.336, -3.833], [6.504, 8.672, -3.833], [2.168, 4.336, -3.833], [2.168, 8.672, -3.833], [0.0, 0.0, -2.3], [0.0, 4.336, -2.3], [4.336, 0.0, -2.3], [4.336, 4.336, -2.3], [0.0, 2.168, -0.766], [0.0, 6.504, -0.766], [4.336, 2.168, -0.766], [4.336, 6.504, -0.766], [2.168, 6.504, 0.766], [2.168, 2.168, 0.766], [6.504, 6.504, 0.766], [6.504, 2.168, 0.766], [2.168, 8.672, 2.3], [2.168, 4.336, 2.3], [6.504, 8.672, 2.3], [6.504, 4.336, 2.3], [4.336, 4.336, 3.833], [4.336, 0.0, 3.833], [0.0, 4.336, 3.833], [0.0, 0.0, 3.833], [4.336, 6.504, 5.366], [4.336, 2.168, 5.366], [0.0, 6.504, 5.366], [0.0, 2.168, 5.366], [6.505, 2.139, 6.883], [6.504, 6.526, 6.868], [2.166, 2.146, 6.926], [2.168, 6.512, 6.918], [6.502, 8.657, 8.404], [6.507, 4.345, 8.39], [2.163, -0.013, 8.466], [2.17, 4.336, 8.491], [4.369, -0.015, 9.941], [8.63, 8.645, 9.947], [4.417, 4.371, 9.972], [8.598, 4.37, 9.975], [4.398, 6.606, 11.675], [8.608, 2.069, 11.596], [4.424, 2.083, 11.595], [8.612, 6.61, 11.705], [2.172, 4.345, 12.214], [6.538, 4.265, 12.793], [2.174, 0.141, 13.064], [6.491, -0.01, 13.509], [2.192, 3.507, 14.805], [6.254, 6.047, 14.909], [6.524, 2.508, 15.09], [4.052, -0.047, 15.145], [0.314, 8.571, 15.244], [4.203, 4.67, 16.478], [0.41, 2.829, 16.92], [2.319, -0.408, 17.261], [7.615, 6.611, 17.193], [5.709, 1.21, 17.461], [1.553, 5.522, 17.73], [3.143, 2.272, 18.033], [6.627, 4.004, 18.034], [4.883, 7.122, 18.171], [8.401, 0.359, 18.509], [8.233, 0.687, 21.6], [4.883, 7.451, 21.027], [1.439, 5.702, 20.688], [6.647, 4.005, 20.894], [3.11, 2.227, 21.046], [4.041, 4.817, 21.401], [0.551, 3.056, 20.391], [5.723, 1.38, 20.493], [2.188, -0.388, 21.435], [7.558, 6.621, 21.427]]}, "structure_relaxed_in_r2scan": {"lattice_angstrom": [[8.672, 0.0, 0.0], [0.0, 8.672, 0.0], [1.049, -2.642, 43.634]], "species": ["S", "S", "S", "S", "S", "La", "La", "La", "La", "La", "S", "S", "S", "S", "S", "La", "La", "La", "La", "Sb", "Sb", "Sb", "Sb", "Ga", "Ga", "Ga", "Ga", "Sb", "Sb", "Sb", "Sb", "Ga", "Ga", "Ga", "Ga", "Sb", "Sb", "Sb", "Sb", "Ga", "Ga", "Ga", "Ga", "Sb", "Sb", "Sb", "Sb", "Ga", "Ga", "Ga", "Ga", "Sb", "Sb", "Sb", "Sb", "Ga", "Ga", "Ga", "Ga", "Sb", "Sb", "Sb", "Sb", "Ga", "Ga", "Ga", "Ga", "Sb", "Sb", "Sb", "Sb", "Ga", "Ga", "Ga", "Ga", "Sb", "Sb", "Sb", "Sb", "Ga", "Ga", "Ga", "Ga", "Sb", "Sb", "Sb", "Sb", "La", "La", "La", "La", "S", "S", "S", "S", "S", "La", "La", "La", "La", "La", "S", "S", "S", "S", "S", "La", "La", "La", "La", "La", "S", "S", "S", "S", "S"], "cartesian_positions_angstrom": [[3.837, 1.59, -19.692], [0.356, 8.106, -19.892], [2.045, 4.78, -19.615], [7.19, 3.256, -19.256], [5.666, 6.364, -19.651], [6.413, 9.13, -19.016], [1.127, 2.105, -18.92], [3.054, 7.464, -19.047], [8.296, 5.852, -18.236], [4.517, 4.026, -18.201], [4.604, 8.656, -16.822], [8.361, 0.25, -16.829], [2.463, 2.69, -16.506], [2.075, 6.233, -16.558], [6.324, 5.389, -16.217], [2.171, 8.758, -15.19], [6.468, -0.278, -14.854], [2.172, 4.408, -14.395], [6.502, 4.339, -13.728], [4.238, 6.62, -13.08], [0.065, 6.638, -13.108], [0.042, 2.026, -13.28], [4.334, 2.002, -13.26], [2.151, 6.554, -11.424], [2.172, 2.06, -11.607], [6.495, 6.617, -11.472], [6.52, 2.043, -11.555], [2.166, 4.275, -10.045], [6.506, 4.322, -10.033], [2.164, 8.698, -9.913], [6.509, 8.695, -9.883], [4.324, 4.331, -8.498], [0.012, 4.326, -8.494], [4.32, 8.679, -8.388], [0.018, 8.679, -8.379], [4.336, 6.481, -6.91], [4.339, 2.194, -6.901], [0.002, 6.478, -6.909], [-0.004, 2.192, -6.896], [6.504, 2.168, -5.366], [6.504, 6.504, -5.366], [2.168, 2.168, -5.366], [2.168, 6.504, -5.366], [6.504, 4.336, -3.833], [6.504, 8.672, -3.833], [2.168, 4.336, -3.833], [2.168, 8.672, -3.833], [0.0, 0.0, -2.3], [0.0, 4.336, -2.3], [4.336, 0.0, -2.3], [4.336, 4.336, -2.3], [0.0, 2.168, -0.766], [0.0, 6.504, -0.766], [4.336, 2.168, -0.766], [4.336, 6.504, -0.766], [2.168, 6.504, 0.766], [2.168, 2.168, 0.766], [6.504, 6.504, 0.766], [6.504, 2.168, 0.766], [2.168, 8.672, 2.3], [2.168, 4.336, 2.3], [6.504, 8.672, 2.3], [6.504, 4.336, 2.3], [4.336, 4.336, 3.833], [4.336, 0.0, 3.833], [0.0, 4.336, 3.833], [0.0, 0.0, 3.833], [4.336, 6.504, 5.366], [4.336, 2.168, 5.366], [0.0, 6.504, 5.366], [0.0, 2.168, 5.366], [6.504, 2.139, 6.887], [6.506, 6.508, 6.881], [2.167, 2.139, 6.918], [2.17, 6.499, 6.914], [6.508, 8.652, 8.418], [6.511, 4.324, 8.396], [2.176, -0.024, 8.46], [2.178, 4.318, 8.458], [4.378, -0.039, 9.974], [8.648, 8.592, 9.964], [4.404, 4.34, 9.976], [8.631, 4.305, 9.968], [4.433, 6.541, 11.653], [8.656, 2.045, 11.588], [4.468, 2.105, 11.608], [8.622, 6.486, 11.647], [2.203, 4.284, 12.415], [6.583, 4.183, 13.002], [2.233, 0.033, 13.057], [6.552, -0.098, 13.618], [2.121, 3.681, 14.994], [5.993, 6.001, 14.965], [6.96, 2.376, 15.145], [4.093, 0.24, 15.103], [0.396, 8.075, 15.061], [4.039, 4.814, 16.815], [0.418, 3.058, 17.237], [2.27, -0.304, 17.204], [7.532, 6.64, 17.181], [5.686, 1.337, 17.474], [1.483, 5.704, 17.927], [3.096, 2.324, 18.112], [6.517, 4.098, 18.138], [4.83, 7.296, 18.169], [8.36, 0.445, 18.351], [8.272, 0.622, 21.346], [4.856, 7.47, 21.067], [1.401, 5.735, 20.882], [6.606, 4.001, 21.045], [3.1, 2.262, 21.084], [3.997, 4.852, 21.492], [0.52, 3.121, 20.479], [5.701, 1.405, 20.554], [2.215, -0.339, 21.432], [7.486, 6.618, 21.468]]}}, {"contact_face": "(110)", "contact_strains_percent": [4.1, -1.8], "area_angstrom2": 75.2, "formula": "Ga30La22S21Sb32", "electron_barrier_eV": 0.06, "hole_barrier_eV": 0.48, "interface_energy_J_per_m2": 0.81, "rough_electron_barriers_at_the_semiconductors_upper_and_lower_faces_from_the_field_in_its_middle_eV": [0.18, -0.07], "k_mesh": [4, 2, 1], "largest_force_eV_per_angstrom": 0.076, "relaxation_settled": true, "thickest_mixed_layer_angstrom": 0.4, "contact_atoms": 43, "contact_atoms_over_3.6_angstrom_from_the_semiconductors": 33, "structure_from_the_learned_potential": {"lattice_angstrom": [[4.336, 4.336, 0.0], [-8.672, 8.672, 0.0], [-3.426, 3.581, 40.291]], "species": ["S", "S", "S", "La", "La", "La", "S", "S", "S", "Ga", "La", "La", "La", "Sb", "Sb", "Sb", "Sb", "Ga", "Ga", "Ga", "Ga", "Sb", "Sb", "Sb", "Sb", "Ga", "Ga", "Ga", "Ga", "Sb", "Sb", "Sb", "Sb", "Ga", "Ga", "Ga", "Ga", "Sb", "Sb", "Sb", "Sb", "Ga", "Ga", "Ga", "Ga", "Sb", "Sb", "Sb", "Sb", "Ga", "Ga", "Ga", "Ga", "Sb", "Sb", "Sb", "Sb", "Ga", "Ga", "Ga", "Ga", "Sb", "Sb", "Sb", "Sb", "Ga", "Ga", "Ga", "Ga", "Sb", "Sb", "Sb", "Sb", "La", "La", "Ga", "La", "La", "S", "S", "S", "S", "La", "S", "La", "S", "La", "La", "La", "La", "S", "S", "S", "La", "La", "La", "S", "S", "S", "La", "La", "La", "S", "S", "S"], "cartesian_positions_angstrom": [[-3.117, 7.693, -15.522], [-5.935, 10.648, -15.508], [-0.17, 4.898, -15.476], [-5.322, 5.468, -15.373], [-2.335, 2.771, -15.239], [-8.096, 8.463, -15.168], [-0.894, 1.353, -13.383], [-6.392, 7.073, -13.398], [-3.958, 4.145, -13.276], [-3.797, 10.933, -11.451], [-4.404, 6.51, -11.418], [0.141, 6.638, -11.064], [0.046, 2.072, -10.889], [-2.234, 8.732, -10.204], [-2.055, 4.455, -10.079], [-6.48, 8.606, -10.051], [2.163, 4.278, -10.017], [-4.355, 4.392, -8.5], [-4.338, 8.692, -8.459], [-4.286, 12.899, -8.414], [0.068, 4.376, -8.342], [-0.003, 2.139, -6.917], [-0.002, 6.569, -6.911], [-4.328, 6.517, -6.926], [-4.336, 10.799, -6.873], [-6.504, 6.504, -5.366], [2.168, 2.168, -5.366], [-2.168, 2.168, -5.366], [-2.168, 6.504, -5.366], [-6.504, 8.672, -3.833], [2.168, 4.336, -3.833], [-2.168, 4.336, -3.833], [-2.168, 8.672, -3.833], [-4.336, 4.336, -2.3], [-4.336, 8.672, -2.3], [0.0, 0.0, -2.3], [0.0, 4.336, -2.3], [-4.336, 6.504, -0.766], [-4.336, 10.84, -0.766], [0.0, 2.168, -0.766], [0.0, 6.504, -0.766], [-2.168, 2.168, 0.766], [-2.168, 6.504, 0.766], [-6.504, 6.504, 0.766], [2.168, 2.168, 0.766], [-2.168, 4.336, 2.3], [-2.168, 8.672, 2.3], [-6.504, 8.672, 2.3], [2.168, 4.336, 2.3], [0.0, 0.0, 3.833], [0.0, 4.336, 3.833], [-4.336, 4.336, 3.833], [-4.336, 8.672, 3.833], [0.0, 2.168, 5.366], [0.0, 6.504, 5.366], [-4.336, 6.504, 5.366], [-4.336, 10.84, 5.366], [-6.51, 6.45, 6.868], [2.173, 2.188, 6.894], [-2.177, 2.197, 6.899], [-2.158, 6.507, 6.927], [-6.472, 8.637, 8.326], [2.207, 4.38, 8.444], [-2.184, 8.671, 8.474], [-2.249, 4.328, 8.505], [-0.005, 4.26, 9.885], [-8.533, 8.722, 9.898], [-4.4, 8.593, 9.926], [-0.125, 8.764, 10.136], [-4.376, 10.812, 11.343], [0.266, 2.157, 11.538], [-0.248, 6.373, 11.619], [-4.312, 6.73, 11.821], [2.308, 4.473, 12.401], [-2.307, 4.002, 12.456], [-2.27, 10.136, 12.891], [-2.007, 7.199, 14.377], [-5.119, 9.704, 14.313], [-7.324, 7.763, 14.528], [-1.636, 1.916, 14.583], [-4.016, 4.852, 14.643], [2.194, 2.592, 16.412], [-5.778, 6.237, 16.503], [-3.635, 8.429, 16.456], [-0.053, 0.496, 16.504], [-0.723, 5.635, 16.557], [-2.82, 3.385, 16.662], [-5.045, 9.853, 18.623], [0.747, 4.088, 18.587], [-2.19, 7.034, 18.658], [-4.341, 4.845, 18.638], [-7.236, 7.703, 18.578], [-1.41, 1.906, 18.66], [0.012, 0.456, 20.688], [-2.89, 3.391, 20.711], [-5.78, 6.276, 20.692], [-3.612, 8.437, 20.737], [2.16, 2.642, 20.698], [-0.716, 5.544, 20.706], [0.707, 4.082, 22.78], [-2.146, 7.012, 22.822], [-5.061, 9.866, 22.776], [-7.209, 7.686, 22.843], [-1.479, 1.931, 22.861], [-4.314, 4.84, 22.92]]}, "structure_relaxed_in_r2scan": {"lattice_angstrom": [[4.336, 4.336, 0.0], [-8.672, 8.672, 0.0], [-3.245, 3.466, 40.21]], "species": ["S", "S", "S", "La", "La", "La", "S", "S", "S", "Ga", "La", "La", "La", "Sb", "Sb", "Sb", "Sb", "Ga", "Ga", "Ga", "Ga", "Sb", "Sb", "Sb", "Sb", "Ga", "Ga", "Ga", "Ga", "Sb", "Sb", "Sb", "Sb", "Ga", "Ga", "Ga", "Ga", "Sb", "Sb", "Sb", "Sb", "Ga", "Ga", "Ga", "Ga", "Sb", "Sb", "Sb", "Sb", "Ga", "Ga", "Ga", "Ga", "Sb", "Sb", "Sb", "Sb", "Ga", "Ga", "Ga", "Ga", "Sb", "Sb", "Sb", "Sb", "Ga", "Ga", "Ga", "Ga", "Sb", "Sb", "Sb", "Sb", "La", "La", "Ga", "La", "La", "S", "S", "S", "S", "La", "S", "La", "S", "La", "La", "La", "La", "S", "S", "S", "La", "La", "La", "S", "S", "S", "La", "La", "La", "S", "S", "S"], "cartesian_positions_angstrom": [[-3.312, 7.778, -15.406], [-6.145, 10.744, -15.427], [-0.305, 5.062, -15.371], [-5.522, 5.57, -15.361], [-2.445, 2.937, -15.323], [-8.328, 8.548, -15.165], [-1.316, 1.379, -13.278], [-6.595, 7.201, -13.333], [-3.986, 4.318, -13.336], [-3.736, 10.913, -11.309], [-4.406, 6.554, -11.614], [0.371, 6.483, -11.567], [0.097, 2.02, -11.002], [-2.107, 8.638, -10.236], [-2.007, 4.418, -10.161], [-6.432, 8.622, -9.98], [2.162, 4.278, -9.942], [-4.264, 4.338, -8.542], [-4.213, 8.633, -8.471], [-4.281, 12.9, -8.381], [0.019, 4.387, -8.352], [-0.004, 2.141, -6.907], [-0.001, 6.56, -6.89], [-4.314, 6.476, -6.929], [-4.322, 10.765, -6.885], [-6.504, 6.504, -5.366], [2.168, 2.168, -5.366], [-2.168, 2.168, -5.366], [-2.168, 6.504, -5.366], [-6.504, 8.672, -3.833], [2.168, 4.336, -3.833], [-2.168, 4.336, -3.833], [-2.168, 8.672, -3.833], [-4.336, 4.336, -2.3], [-4.336, 8.672, -2.3], [0.0, 0.0, -2.3], [0.0, 4.336, -2.3], [-4.336, 6.504, -0.766], [-4.336, 10.84, -0.766], [0.0, 2.168, -0.766], [0.0, 6.504, -0.766], [-2.168, 2.168, 0.766], [-2.168, 6.504, 0.766], [-6.504, 6.504, 0.766], [2.168, 2.168, 0.766], [-2.168, 4.336, 2.3], [-2.168, 8.672, 2.3], [-6.504, 8.672, 2.3], [2.168, 4.336, 2.3], [0.0, 0.0, 3.833], [0.0, 4.336, 3.833], [-4.336, 4.336, 3.833], [-4.336, 8.672, 3.833], [0.0, 2.168, 5.366], [0.0, 6.504, 5.366], [-4.336, 6.504, 5.366], [-4.336, 10.84, 5.366], [-6.508, 6.438, 6.888], [2.172, 2.19, 6.896], [-2.175, 2.201, 6.885], [-2.162, 6.508, 6.933], [-6.471, 8.639, 8.334], [2.185, 4.381, 8.424], [-2.196, 8.666, 8.508], [-2.284, 4.326, 8.46], [-0.05, 4.243, 9.848], [-8.566, 8.721, 9.872], [-4.423, 8.624, 9.983], [-0.135, 8.774, 10.208], [-4.434, 10.878, 11.36], [0.174, 2.139, 11.479], [-0.294, 6.276, 11.654], [-4.308, 6.859, 11.97], [2.203, 4.469, 12.586], [-2.411, 3.978, 12.465], [-2.292, 10.193, 12.893], [-2.028, 7.166, 14.375], [-5.065, 9.67, 14.325], [-7.278, 7.756, 14.556], [-1.604, 1.946, 14.616], [-4.055, 4.835, 14.666], [2.184, 2.592, 16.417], [-5.778, 6.222, 16.528], [-3.625, 8.417, 16.49], [-0.046, 0.482, 16.522], [-0.722, 5.622, 16.585], [-2.834, 3.381, 16.677], [-5.043, 9.854, 18.614], [0.746, 4.089, 18.622], [-2.193, 7.022, 18.664], [-4.34, 4.837, 18.655], [-7.238, 7.706, 18.582], [-1.407, 1.899, 18.652], [-0.007, 0.462, 20.72], [-2.875, 3.372, 20.724], [-5.778, 6.288, 20.702], [-3.602, 8.45, 20.734], [2.154, 2.634, 20.686], [-0.714, 5.547, 20.711], [0.7, 4.055, 22.786], [-2.146, 7.026, 22.805], [-5.058, 9.887, 22.766], [-7.216, 7.705, 22.795], [-1.498, 1.923, 22.851], [-4.289, 4.831, 22.869]]}}], "notes_on_the_results": {"notes": ["in cells 1 and 2 the two interfaces together are rich in the semiconductor's anions, as the search could choose among a face's endings and add atoms; a real contact with fewer to draw on could have another barrier", "at electron barriers under 0.20 eV the Fermi level is inside r²SCAN's own conduction band, whose electrons may hold the barrier up", "at hole barriers under −0.07 eV the Fermi level is inside r²SCAN's own valence band, whose holes may hold the barrier up", "a negative interface energy may mean that the two crystals gain by reacting, or may come from where a free chemical potential was put in its range. The barrier is that of the arrangements found, and another search could give a different one", "the search could add or remove atoms at the chemical potentials given, as if from a reservoir, and the interface energy includes what that gained; had the two crystals been their only source, with pure elements left over, the same cells would give 0.59 J/m², or less if those elements reacted in turn", "the calculated gap is 0.2 to 0.4 eV narrower than the measured one"]}, "run_times": ["structure search with the learned potential PET-MAD, 3 runs (54 to 116 atoms): 301 to 691 s each on 16 vCPUs (AMD EPYC).", "r²SCAN relaxation in our DFT code, 3 runs (54 to 116 atoms): 70 to 329 s each on 16 vCPUs (Intel Xeon).", "r²SCAN single point in our DFT code (54 atoms): 226 s on 16 vCPUs (Intel Xeon).", "r²SCAN single point in our DFT code, 2 runs (105 to 116 atoms): 86 to 250 s each on 16 vCPUs (AMD EPYC)."]}